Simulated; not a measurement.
{"formula": "Ca12AuZn6", "space_group": "Im-3", "property": "Mössbauer parameters", "of": {"nucleus": "197Au"}, "method": {"name": "r²SCAN", "program": "dft", "known_error": "In our tests on ten salts, and no alloy, its splittings missed the measured ones by 0.4 mm/s on average, and by as much where they were small."}, "notes": ["The parameters are for atoms at rest. They are calculated with harder PAW data than usual. Velocities are for the γ ray of 77.3 keV.", "The hyperfine field rests on the calculated magnetic order, leaves out its orbital and dipolar parts, which can be as large, and isn't given as a value. It has hardly been tested at this nucleus, and may be several times off.", "The line was fitted to shifts from −1.47 to +2.45 mm/s, so one outside that range may be further off.", "The values leave out spin–orbit coupling."], "caution": "Some of these results are doubtful; see the notes after them.", "structure": {"cell": {"a": 10.394}, "sites": [["Ca", "24g", 0, 0.183, 0.2904], ["Au", "2a", 0, 0, 0], ["Zn", "12e", 0.1212, 0, 0.5]], "relaxed_in": "r²SCAN", "starting_structure": "a calculated one from the Alexandria database"}, "values": {"sites": {"Au": {"isomer_shift_mm_per_s": null, "quadrupole_splitting_mm_per_s": 0, "contact_hyperfine_field_T": null}}}, "ground_state": {"method": "r²SCAN", "program": "dft", "energy_above_hull_meV_per_atom": 72, "magnetic_order": "ferromagnetic", "kind_of_order_is_decided_in_this_method": false}, "notes_on_the_results": {"notes": ["The run for the nuclei lost most of the crystal's weak moments, so its values aren't those of the magnetic state.", "At Au the isomer shift comes out as +3.72 mm/s.", "At Au the calculation gives a contact hyperfine field of −0.1 T, counted as positive along the crystal's net spin moment.", "The isomer shift is against a source in Pt, from the density at the nucleus by a straight line that is fitted to the measured shifts of 12 sites. It misses those by nearly a fifth of their range, so the shift isn't given as a value.", "The remaining notes are on the crystal's structure and ground state.", "The magnetic order is undecided, since no order with opposed spins was tried. DFT often gives a metal weak moments that the real one lacks, so this one's may not be real."]}, "run_times": {"this_property": ["r²SCAN single point with electric field gradients, 2 runs (19 atoms, spin-polarised, 800 eV cutoff): 6.7 min (6×6×6 k-mesh) and 9.7 min (7×7×7 k-mesh) on 16 vCPUs (Intel Xeon).", "r²SCAN single point, 2 runs (19 atoms, 6×6×6 k-mesh, spin-polarised): 64 s to 2.3 min each on 16 vCPUs.", "Together these used 5.3 vCPU-hours."]}}